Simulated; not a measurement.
{"what": "The least recoil energy that knocks Cl off a surface, as in sputtering and in the ion step of plasma atomic layer etching", "surface": "bare Cu(111), then modified (added Cl: 3 in the cell, or 4.6 per nm²)", "kick": "It's given to the Cl atom, along the outward normal.", "series": "Other records change the material, its ending, the modifier, its coverage, the kicked atoms or the angle.", "method": "Born–Oppenheimer molecular dynamics in plane-wave PAW DFT, with r²SCAN in VASP, a cutoff of 400 eV and no dipole correction. It has a shifted 2×2 mesh, Gaussian smearing of 0.2 eV, whose free energy it follows, and the PAW files Cl and Cu.", "search": "The kicked atoms are given one common velocity, and the rest start still, at 0 K. Velocity Verlet moves them on VASP's forces, with no thermostat and a time step that keeps each move under about 0.1 Å. As bonds stretch, the electrons are solved again from spin-polarised starts, and a lower state is taken. A trial near the threshold then goes back to about where that state became the lower. The energy that it still gains is added to the outward motion of the kicked atoms and their ligands. A trial ends once the leading atom has turned back, or has come clear, with whatever it carries, by 2.5 Å more than the covalent radii's sum and at least 4 Å, or by 0.8 Å less once it's over the whole slab and pulled by under 0.2 eV/Å. One that does neither in 1.6 ps or 700 steps, or that nears the slab's next image, counts as not leaving. One that is clear counts as leaving if it has energy to spare. That is its kinetic energy along the normal, less the binding that remains and the numerical drift of the total energy, of which a hot molecule, or one with atoms that weren't kicked, is charged only its rise's share. The binding comes from the slab and the fragment calculated apart, each neutral and as it stands. Kicks are tried until one that takes it off and one that doesn't lie within 6%. That assumes that a stronger kick never does less, which can fail where the atom runs into others or can take them with it. Where that seemed likely, a weaker kick was tried too.", "limits": "This is one site and one direction, and counts only the first flight. What leaves is taken to be neutral, and the electrons stay in their lowest state that was found. Their total spin is free to change, which a real flight may be too quick for, and would then cost more. There are no vibrations, which would spread the threshold, and no spin–orbit coupling, which would lower it for a heavy open-shell atom. It isn't the ion energy at which sputtering begins, since an ion passes on only part of its energy, and that has to be turned outwards.", "check_against_measurements": "Three thresholds in r²SCAN were checked against electron-beam damage. A threshold's largest part is the energy to free an atom, which was checked by 24 elements' cohesive energies, without zero-point or spin–orbit terms. In r²SCAN those are a mean of 0.36 eV (6%) off, and the differences between elements 0.51 eV (25%), of which 94% have the right sign. The three thresholds meet the marks that were set beforehand, but those differences miss theirs, of 20%, so a comparison between elemental solids is rough. Its bonds to other elements weren't checked.", "slab": "Cu₆₀Cl₃, over 66 Å². The slab was cut from the bulk crystal, with 5 atomic layers. The lowest 2 are held at the bulk's places. The modified layer is the lowest, in r²SCAN+rVV10 in our DFT code, of those that learned potentials proposed after 9,078 trial structures. A plasma leaves a layer that is less ordered, and often thicker. Its lattice is r²SCAN+rVV10's, from our DFT code. Its free atoms were relaxed in r²SCAN in VASP, to a largest force of 0.03 eV/Å.", "threshold_in_r²SCAN": {"eV": 3.6, "between_eV": [3.545, 3.74], "found": "where the spare energy vanishes, by interpolation", "the_Cl_leaves_just_above_it_as": "Cl", "ratio_to_the_frozen_removal_energy": 1.04}, "the_kicked_atoms": {"about": "In r²SCAN, before the kick. Bonds are judged by distance, up to 1.25 times the covalent radii's sum, but none is counted between a compound's cations, and only one for an H on a non-metal. Bader's charges scatter by about 0.1 e between like atoms.", "kicked_mass_Da": 35.5, "depth_of_the_Cl_under_the_highest_atom_Å": 0.0, "bonds_to_the_rest_Å": {"Cl–Cu": [2.36, 2.38, 2.38]}, "Bader_charges_e": {"the_kicked_Cl": -0.52, "mean_of_the_atoms_that_hold_it": {"Cu": 0.14}}}, "frozen_removal_energy": {"about": "The energy to take the kicked atoms far away with every atom frozen, theirs and the slab's, as single points on the r²SCAN structure. The slab and the free atoms are each neutral, and each the lowest that a few starting spins led to. The other methods start from r²SCAN's electronic states, and only rVV10 has long-range dispersion. Nothing relaxes, so it's more than a desorption energy.", "eV": {"r²SCAN": 3.46, "r²SCAN+rVV10": 3.64, "PBEsol": 3.67, "RPBE": 2.86}, "the_methods": "agree that it costs energy", "spread_eV": 0.81, "spread_%_of_r²SCAN's": 23.4, "moments_in_r²SCAN_μB": {"free Cl": 1, "the slab that is left": 0.0}}, "trials_in_r²SCAN": [{"kick_eV": 3.545, "outcome": "Cl comes clear, but would fall back", "after_fs": 121, "steps_calculated": 36, "highest_rise_Å": 2.92, "kinetic_energy_along_the_normal_eV": 0.33, "binding_that_remains_eV": 0.43, "spare_eV": -0.05, "gained_by_changes_of_spin_state_eV": 0.03, "drift_of_the_total_energy_%_of_the_kick": -1.4}, {"kick_eV": 3.74, "outcome": "Cl leaves", "after_fs": 108, "steps_calculated": 34, "highest_rise_Å": 2.92, "kinetic_energy_along_the_normal_eV": 0.54, "binding_that_remains_eV": 0.46, "spare_eV": 0.14, "drift_of_the_total_energy_%_of_the_kick": -1.7}, {"kick_eV": 5.138, "outcome": "Cl leaves", "after_fs": 72, "steps_calculated": 33, "highest_rise_Å": 2.93, "kinetic_energy_along_the_normal_eV": 1.97, "binding_that_remains_eV": 0.44, "spare_eV": 1.58, "gained_by_changes_of_spin_state_eV": 0.03, "drift_of_the_total_energy_%_of_the_kick": -0.9}], "the_slowest_flight_that_left": {"about": "In r²SCAN, after the kick of 3.74 eV. The rise, the kinetic energy and the pull are along the normal, for the centre of mass of the kicked atoms with any ligands that hung on them, less any that have broken away. Their moment is that within the PAW spheres, which hold only part of it.", "columns": ["fs", "rise_Å", "kinetic_energy_eV", "the_cell's_potential_energy_eV", "pull_back_eV_per_Å", "moment_μB"], "rows": [[13.36, 0.58, 3.05, 0.67, 1.84, 0.0], [25.07, 1.02, 2.25, 1.44, 1.74, 0.0], [42.01, 1.55, 1.43, 2.2, 1.33, 0.0], [63.47, 2.08, 0.88, 2.74, 0.73, 0.0], [85.17, 2.52, 0.67, 3.01, 0.38, 0.0]], "hardest_pull_eV_per_Å": 1.84, "at_a_rise_of_Å": 0.76, "as_Cl_comes_clear": {"angle_from_the_normal_deg": 1, "kinetic_energy_of_its_sideways_motion_eV": 0.0, "kinetic_energy_of_the_slab_eV": 0.07, "largest_move_of_an_atom_of_the_slab_Å": 0.14}}, "least_energy_of_a_particle_that_could_give_the_kick": {"about": "By the kinematics of one elastic head-on collision, from the r²SCAN threshold. They hold only for one direct hit from behind the atom, as by an electron that has crossed a thin foil, and aren't thresholds for a plasma's ions.", "an_ion_eV": {"He": 9.87, "Ne": 3.89, "Ar": 3.61, "Kr": 4.31, "Xe": 5.37}, "an_electron_keV": 55.1}, "tests_of_the_method": {"The frozen removal energy in r²SCAN on a shifted 4×4 mesh": {"eV": 3.47, "difference_eV": 0.01, "difference_%": 0.4}, "The frozen removal energy in r²SCAN with harder or semicore PAW files at 600 eV": {"eV": 3.52, "difference_eV": 0.06, "difference_%": 1.7}}, "structure": {"about": "In Å, with atoms counted from 0.", "cell": [[8.721, 0.0, 0.0], [-4.36, 7.553, 0.0], [0.0, 0.0, 24.0]], "symbols": ["Cu", "Cu", "Cu", "Cu", "Cu", "Cu", "Cu", "Cu", "Cu", "Cu", "Cu", "Cu", "Cu", "Cu", "Cu", "Cu", "Cu", "Cu", "Cu", "Cu", "Cu", "Cu", "Cu", "Cu", "Cu", "Cu", "Cu", "Cu", "Cu", "Cu", "Cu", "Cu", "Cu", "Cu", "Cu", "Cu", "Cu", "Cu", "Cu", "Cu", "Cu", "Cu", "Cu", "Cu", "Cu", "Cu", "Cu", "Cu", "Cu", "Cu", "Cu", "Cu", "Cu", "Cu", "Cu", "Cu", "Cu", "Cu", "Cu", "Cu", "Cl", "Cl", "Cl"], "positions": [[-1.454, 2.518, 2.0], [-1.454, 5.035, 2.0], [-3.634, 6.294, 2.0], [0.727, 1.259, 2.0], [0.727, 3.776, 2.0], [2.907, 0.0, 2.0], [2.907, 2.518, 2.0], [2.907, 5.035, 2.0], [0.727, 6.294, 2.0], [5.087, 1.259, 2.0], [5.087, 3.776, 2.0], [7.267, 0.0, 2.0], [-0.727, 1.259, 4.056], [-0.727, 3.776, 4.056], [-2.907, 5.035, 4.056], [1.454, 0.0, 4.056], [1.454, 2.518, 4.056], [-0.727, 6.294, 4.056], [3.634, 1.259, 4.056], [3.634, 3.776, 4.056], [1.454, 5.035, 4.056], [5.814, 0.0, 4.056], [5.814, 2.518, 4.056], [3.634, 6.294, 4.056], [-0.002, -0.002, 6.108], [-0.003, 2.522, 6.124], [-2.18, 3.774, 6.108], [-2.179, 6.295, 6.141], [2.178, 1.258, 6.107], [-0.001, 5.033, 6.109], [4.361, -0.002, 6.107], [4.357, 2.512, 6.121], [2.181, 3.773, 6.105], [2.185, 6.293, 6.125], [6.537, 1.257, 6.105], [4.359, 5.034, 6.108], [-3.657, 6.287, 8.182], [0.721, 1.26, 8.172], [-1.462, 2.512, 8.201], [-1.448, 5.012, 8.182], [2.917, 0.018, 8.185], [0.73, 3.78, 8.203], [0.73, 6.289, 8.173], [5.088, 1.25, 8.203], [2.899, 2.514, 8.203], [2.907, 5.025, 8.201], [7.269, 0.005, 8.203], [5.082, 3.768, 8.169], [-2.904, 5.04, 10.19], [1.459, -0.024, 10.189], [-0.731, 1.239, 10.229], [-0.764, 3.825, 10.283], [-0.75, 6.287, 10.189], [1.462, 2.499, 10.236], [1.438, 5.021, 10.229], [5.794, -0.001, 10.237], [3.594, 1.19, 10.286], [3.631, 3.781, 10.229], [3.693, 6.286, 10.283], [5.819, 2.517, 10.229], [4.35, 2.498, 12.098], [2.182, 6.292, 12.1], [-0.003, 2.52, 12.099]], "held_atoms": [0, 1, 2, 3, 4, 5, 6, 7, 8, 9, 10, 11, 12, 13, 14, 15, 16, 17, 18, 19, 20, 21, 22, 23], "kicked_atoms": [60], "direction_of_the_kick": [0, 0, 1], "moves_of_over_0.2_Å_by_the_end_of_the_trial_at_3.74_eV": {"Cl 60": [-0.02, -0.03, 2.92]}}, "run_times": ["r²SCAN relaxation in VASP (63 atoms): 2,530 s on 32 vCPUs (AMD EPYC).", "single point in VASP (r²SCAN), 9 runs (62 to 63 atoms): 258 to 1,448 s each on 32 vCPUs (AMD EPYC, Intel Xeon).", "single points of a free atom or molecule in VASP, in several spin states (r²SCAN), 2 runs (1 atoms): 31 to 45 s each on 16 vCPUs (AMD EPYC).", "a leg of a r²SCAN trajectory in VASP, 6 runs (63 atoms): 2,319 to 5,307 s each on 32 vCPUs (AMD EPYC, Intel Xeon).", "single points in VASP (r²SCAN, r²SCAN+rVV10, PBEsol, RPBE), 2 runs (62 to 63 atoms): 376 to 548 s each on 32 vCPUs (AMD EPYC).", "single points of a free atom or molecule in VASP, in several spin states (r²SCAN, r²SCAN+rVV10, PBEsol, RPBE) (1 atoms): 41 s on 16 vCPUs (AMD EPYC).", "r²SCAN single point in VASP, with Bader's charges by critic2 (63 atoms): 406 s on 32 vCPUs (AMD EPYC)."]}